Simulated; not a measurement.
{"formula": "YFe3Ge2", "space_group": "P6_3/mmc", "property": "optical response and colour of a metal", "method": {"name": "r²SCAN", "program": "dft", "known_error": "In our tests on 21 metals, its reflectance near 633 nm missed the measured one by 4 percentage points in the median, but by 19 to 28 in copper, TiN and AuAl₂, and in an earlier test by 38 in VN."}, "notes": ["The spectrum is that of independent particles, without local fields or spin–orbit coupling. The free electrons' damping isn't calculated, but taken as 0.1 eV. The transitions between bands are smeared by 0.1 eV, and their lifetimes, which would smooth peaks and dips, are left out.", "A reflectance is a flat surface's at normal incidence, and the colour is that of its mirror reflection in daylight. They and ε are means over polarisations. The film is free-standing and has that mean ε, and the sunlight is AM1.5G. The sphere is far smaller than the wavelength, and a value for a range is a mean over photon energy.", "These are the figures of the magnetic order that is given, and can change much with that order. The plasma energy and colour can be far off if the moments are false.", "The lowest plasmon is taken as the first energy at which ε₁ rises through zero with an ε₂ under 2, or under 5 if that zero is sharp. The strongest peak of energy loss can lie far higher. Over 8 eV ε₁ often grazes zero, so the plasmon can be many eV wide, and another zero could have counted. Its energy hasn't been tested against measurement.", "The remaining notes are on the crystal's structure and ground state.", "r²SCAN puts the magnetic metals Cr, Fe and Co too low in energy beside many of their compounds, so one that has been made can seem unstable, most of all where that element is among its competing phases.", "r²SCAN can give a metal moments that are too large, or that the real one lacks, and can choose the wrong order."], "caution": "The crystal's structure or ground state is in some doubt; see the notes after the results.", "values": {"unscreened_plasma_energy_of_free_electrons_eV": 3.82, "least_unscreened_plasma_energy_over_polarisations_eV": 2.16, "polarisation_of_plasmon_and_onset": "across c", "lowest_plasmon_eV": 16.38, "interband_onset_eV": null, "reflectance_percent": {"450 nm": 43, "550 nm": 50, "633 nm": 57, "650 nm": 58}, "permittivity_at_633_nm": {"ε1": -4.6, "ε2": 17}, "interband_ε2": {"0.5 eV": 70, "0.75 eV": 41, "1 eV": 32, "1.25 eV": 23, "1.5 eV": 20, "2 eV": 16, "3 eV": 11, "5 eV": 8.5}, "plasmonic_quality_−ε1/ε2_at_633_nm": 0.27, "colour_CIELAB": {"L*": 77, "a*": 2, "b*": 7, "C*": 7}, "sunlight_absorbed_by_an_opaque_piece_percent": 43, "daylight_through_a_10_nm_film_percent": 31, "width_of_hyperbolic_range_eV": 0.0, "absorption_of_a_small_sphere_in_water_um2_per_um3": {"400 to 700 nm": 20, "700 to 1350 nm": 6.1}, "mean_interband_ε2_from_800_to_2500_nm": 33}, "structure": {"cell": {"a": 4.027, "c": 13.624}, "sites": [["Y", "2b", 0, 0, 0.25], ["Fe", "2a", 0, 0, 0], ["Fe", "4f", "1/3", "2/3", 0.0684], ["Ge", "4f", "1/3", "2/3", 0.6136]], "relaxed_in": "r²SCAN", "starting_structure": "a calculated one from the Open Quantum Materials Database"}, "ground_state": {"method": "r²SCAN", "program": "dft", "energy_above_hull_meV_per_atom": 17, "magnetic_order": "antiferromagnetic", "kind_of_order_is_decided_in_this_method": false}, "notes_on_the_results": {"notes": ["The free electrons' plasma energy is 3.82 eV (4.4 across c and 2.2 along c). The plasmon is given for light polarised across c, where the crystal conducts best. That polarisation's ε₁ first rises through zero at 2.65 eV, but with an ε₂ of 11 that is too damped to count as a plasmon. The lowest zero that is sharp, or has little loss, is the plasmon at 16.38 eV.", "For light polarised across c, the ε₂ of the transitions between bands is already over 1 at 0.3 eV, the lowest energy that is looked at, so no onset is given. A clear window, in which it stays under 1 just above the plasmon, is looked for only where the plasmon lies under 5 eV.", "At 633 nm, depending on the polarisation, it reflects 58% across c and 55% along c, a contrast of 3 points.", "The absorption of a small sphere of it in water has no strong, clear peak between 0.5 and 5 eV, but rises to 52 μm² per μm³ by 5 eV. The sphere's plasmon needs ε₁ near −3.5 and a small ε₂.", "From 4.64 eV to 5.72 eV, ε₁ is negative for one polarisation and positive for another, and that is the widest of several such stretches. But to count as hyperbolic it has to be larger in size than ε₂ in both, and no such range is 0.05 eV wide. Within that stretch it comes nearest at 4.88 eV, where ε is −0.98 + 8.9i across c and 3.0 + 8.2i along c.", "The remaining notes are on the crystal's structure and ground state.", "The magnetic order is undecided, since the lowest states are too close to rank with confidence."]}, "run_times": {"this_property": ["r²SCAN single point with independent-particle optics (12 atoms, 576 k-points, 188 bands, k·p interpolation between the k-points, spin-polarised): 94 s on 16 vCPUs (AMD EPYC)."]}}